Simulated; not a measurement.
{"material": "amorphous SiO₂/largely crystalline HfO₂ with an oxide layer of 75% Ba and 25% Sc", "family": "dipole layers between amorphous silica and largely crystalline hafnia", "design": {"dopant": "Ba", "codopant": "Sc", "share": 25}, "added_cations_1e14_per_cm2": {"Ba": 5.44, "Sc": 1.81}, "method": "Learned potentials made this structure. NEP89 quenched the two films, and PET-MAD relaxed them, and then, with every mass set to 25 u, melted the middle of the stack at 5000 K, held it at 3200 K for 4.5 ps, cooled it to 1400 K in 9 ps and then to 100 K, and relaxed it. r²SCAN at 500 eV (PAW, Γ point, dipole correction) then relaxed it for up to 12 steps, towards 0.12 eV/Å. Atoms tagged 0 stayed where the potentials put them, and those tagged 2 moved as one body. The undoped stacks' and crystalline oxides' values were calculated beforehand in the DFT code, with the same PAW files. A threshold shift is the vacuum step of a blank, which is the same stack with a layer of HfO₂, less this stack's.", "check_against_measurements": "This method missed its check: for six elements, differences between mean shifts were 0.32 V off, where 0.25 was allowed and predicting no change gives 0.44. That supports a large change's direction, and not its size. The other quantities are unchecked. No measured shift was compared for Ba. Measured with Sc alone, in other stacks: −0.05 V for a whole film of its oxide, with fixed charge taken out (Adachi et al., ECS Transactions 11(4), 157, 2007).", "limits": "There is no silicon channel, gate metal or fixed charge, and the layer was put at the interface by hand. The potentials have no explicit long-range electrostatics. PET-MAD's energies favour large dipoles more than r²SCAN's do, so it probably exaggerates differences between layers. The slab's free faces can set its gap. The melt's height is fixed by an assumed volume for each oxide, which the added thickness mostly repeats.", "note": "This is one small glass. Its step scatters from glass to glass by 0.6 to 1.2 V, depending on the layer, so only the mean of many is a prediction. A state's shares are as the DFT code divides it among the atoms, and another division would give other shares.", "zero_of_the_shifts": "The blank only adds HfO₂ to HfO₂, which should shift nothing, yet its vacuum step lies 0.26 ± 0.05 V from that of the stack with no layer, for an unknown cause. So the zero of these shifts is unsure by about that much, and those from the blank were mostly more negative than the measured ones.", "threshold_shift_of_all_cells_V": {"mean": -1.13, "standard_error": 0.088, "cells": 126, "mean_from_the_stack_with_no_layer": -0.873}, "r2SCAN": {"vacuum_step_hafnia_less_silica_eV": -0.424, "slab_gap_eV": 3.845, "highest_filled_state_shares": {"Si": 0.02, "O": 0.93, "Hf": 0.04, "Sc": 0.0, "Ba": 0.01}, "lowest_empty_state_shares": {"Si": 0.07, "O": 0.64, "Hf": 0.06, "Sc": 0.02, "Ba": 0.2}, "threshold_shift_V": -1.192, "largest_force_left_eV_per_angstrom": 0.116, "dopants": {"Ba": {"effective_coordination_number": 5.76, "oxygen_bond_angstrom": 2.724, "share_of_its_oxygens_on_Si": 0.64, "share_of_its_oxygens_on_Hf": 0.4}, "Sc": {"effective_coordination_number": 5.2, "oxygen_bond_angstrom": 2.082, "share_of_its_oxygens_on_Si": 0.0, "share_of_its_oxygens_on_Hf": 1.0}}, "Si_O_Si_bridges": 43, "oxygens_on_one_Si": 10, "O_O_bonds": 0}, "structure_from_the_learned_potentials": {"cell_angstrom": [10.5, 10.5, 29.0], "elements": "Si O Si O O O O O O Si O O O O Si Si O Si O Si O O O O Si O Si Si O O Si O O Si Si Si O O O Si O Si O O O Si Si Si Si O O O O O O O O O O O Si Si O O Si O O Si O O O O Hf O O O O O O O O O O O Hf Hf Hf O Hf O O O O O Hf Hf O O Hf O Hf O O O Hf O O O O Hf Hf O O Hf O O O O Hf Hf O O Hf Hf O O Hf O O Hf O O O Hf Hf O O O Hf O Hf O Hf O Sc O O Ba Ba Ba O O Ba O O Sc Ba Ba O O O", "tags": "11101010110010101110000110000110000010011010110111100110111000100001110011112122211211121222111221212222121122212221211121121112211112211221222211111111111111111", "positions_angstrom": [[6.884, 8.98, 10.75], [10.348, 0.719, 9.914], [3.047, 8.75, 14.242], [9.895, 1.526, 5.937], [6.188, 3.171, 12.278], [2.95, 8.216, 5.214], [3.968, 9.884, 14.772], [3.954, 6.67, 8.639], [8.806, 2.578, 12.276], [10.434, 9.738, 10.655], [7.539, 0.433, 5.168], [5.524, 9.154, 5.14], [1.557, 7.216, 11.453], [8.316, 4.594, 7.58], [0.456, 9.784, 15.442], [4.426, 3.384, 8.462], [1.924, 4.703, 11.093], [7.252, 4.444, 8.77], [1.748, 2.32, 10.244], [0.412, 2.685, 6.48], [1.203, 8.597, 7.126], [1.874, 0.763, 8.104], [1.94, 2.366, 6.063], [7.417, 5.906, 9.468], [8.246, 6.172, 10.809], [10.326, 4.081, 5.915], [7.068, 9.426, 5.61], [8.041, 10.284, 8.209], [0.317, 2.795, 8.108], [5.786, 8.341, 9.695], [2.489, 8.57, 11.301], [9.375, 7.399, 7.16], [2.1, 6.208, 6.709], [9.219, 7.242, 5.542], [4.06, 9.236, 5.869], [2.875, 1.327, 6.914], [9.578, 9.676, 11.989], [3.12, 4.274, 8.134], [8.546, 5.795, 5.217], [7.609, 3.414, 11.628], [6.394, 9.776, 12.015], [1.636, 7.568, 5.936], [7.856, 7.681, 11.243], [5.764, 4.244, 8.109], [7.606, 3.39, 9.95], [2.815, 3.307, 10.991], [8.265, 1.59, 6.045], [4.4, 8.205, 8.889], [1.021, 5.947, 10.588], [4.193, 3.214, 10.086], [7.748, 9.978, 9.749], [0.289, 7.352, 5.01], [3.415, 0.221, 5.87], [9.901, 5.932, 10.801], [3.279, 8.749, 9.92], [9.588, 9.929, 7.874], [7.843, 5.115, 11.98], [2.973, 2.758, 12.463], [10.496, 0.784, 15.038], [7.849, 1.303, 7.624], [10.303, 8.498, 7.923], [2.657, 5.803, 8.183], [1.322, 6.101, 9.032], [7.112, 9.356, 7.242], [8.732, 4.411, 6.036], [4.313, 8.902, 7.42], [8.168, 8.371, 5.008], [0.903, 1.627, 9.074], [3.396, 8.578, 12.612], [10.441, 8.466, 9.578], [4.19, 2.051, 7.56], [7.878, 3.098, 5.544], [6.446, 1.836, 16.842], [9.254, 5.572, 18.142], [3.088, 7.288, 14.977], [7.782, 6.212, 20.298], [0.757, 4.322, 23.991], [2.949, 4.584, 16.804], [4.258, 4.323, 23.991], [0.758, 9.572, 23.991], [9.51, 1.913, 21.982], [4.177, 0.966, 20.325], [6.071, 5.938, 18.269], [7.758, 9.571, 23.99], [1.016, 10.009, 18.764], [4.282, 4.879, 18.321], [7.812, 10.01, 18.51], [4.26, 9.571, 23.991], [2.298, 7.277, 19.732], [6.009, 9.889, 22.171], [6.007, 1.916, 21.982], [9.51, 9.888, 22.17], [3.838, 3.546, 19.736], [0.768, 0.789, 20.415], [9.368, 6.95, 16.618], [2.508, 8.421, 23.562], [4.255, 7.131, 23.929], [0.523, 3.09, 19.311], [9.509, 3.172, 23.564], [5.802, 3.506, 17.966], [4.259, 5.756, 22.461], [7.761, 4.322, 23.992], [7.761, 7.13, 23.932], [4.26, 1.882, 23.938], [9.732, 6.914, 19.726], [2.508, 4.64, 22.173], [4.254, 6.199, 20.29], [3.412, 6.744, 18.074], [9.509, 4.636, 22.169], [6.009, 3.171, 23.565], [9.509, 8.42, 23.562], [9.672, 8.745, 15.462], [0.759, 7.13, 23.935], [4.26, 0.509, 22.466], [2.503, 7.167, 21.978], [0.855, 5.879, 20.36], [0.759, 1.881, 23.937], [7.478, 0.096, 16.658], [2.24, 2.265, 19.942], [4.361, 10.5, 18.541], [2.51, 1.919, 21.983], [2.928, 9.12, 19.184], [2.147, 6.403, 16.497], [2.509, 3.173, 23.566], [4.653, 0.983, 16.882], [5.916, 8.945, 18.969], [6.019, 7.158, 19.816], [6.01, 4.639, 22.173], [6.01, 7.164, 21.979], [9.308, 1.998, 19.792], [9.704, 0.454, 18.379], [6.553, 2.381, 14.978], [8.079, 0.428, 20.361], [7.76, 0.506, 22.464], [0.758, 5.758, 22.462], [0.536, 8.495, 20.046], [2.399, 1.069, 18.382], [7.759, 1.88, 23.933], [0.76, 0.508, 22.465], [0.889, 7.089, 18.002], [7.761, 5.755, 22.462], [9.512, 7.164, 21.98], [6.009, 8.421, 23.561], [2.51, 9.892, 22.174], [7.634, 4.468, 18.568], [8.414, 2.765, 17.737], [8.082, 6.307, 15.364], [0.574, 1.622, 12.65], [0.244, 3.014, 16.732], [8.0, 0.268, 13.984], [7.679, 3.26, 20.158], [8.696, 8.168, 18.356], [6.251, 4.793, 14.309], [0.374, 5.983, 15.611], [6.236, 0.97, 18.824], [5.737, 2.452, 20.028], [9.933, 7.283, 13.352], [4.785, 1.1, 13.13], [1.408, 9.153, 14.219], [1.483, 9.835, 11.258], [1.254, 9.628, 16.811]]}, "structure_after_r2SCAN": {"cell_angstrom": [10.5, 10.5, 29.0], "elements": "Si O Si O O O O O O Si O O O O Si Si O Si O Si O O O O Si O Si Si O O Si O O Si Si Si O O O Si O Si O O O Si Si Si Si O O O O O O O O O O O Si Si O O Si O O Si O O O O Hf O O O O O O O O O O O Hf Hf Hf O Hf O O O O O Hf Hf O O Hf O Hf O O O Hf O O O O Hf Hf O O Hf O O O O Hf Hf O O Hf Hf O O Hf O O Hf O O O Hf Hf O O O Hf O Hf O Hf O Sc O O Ba Ba Ba O O Ba O O Sc Ba Ba O O O", "tags": "11101010110010101110000110000110000010011010110111100110111000100001110011112122211211121222111221212222121122212221211121121112211112211221222211111111111111111", "positions_angstrom": [[6.886, 8.999, 10.76], [10.342, 0.731, 9.908], [3.027, 8.923, 14.276], [9.895, 1.526, 5.937], [6.198, 3.245, 12.278], [2.95, 8.216, 5.214], [4.041, 9.996, 14.772], [3.954, 6.67, 8.639], [8.83, 2.641, 12.291], [10.426, 9.754, 10.654], [7.539, 0.433, 5.168], [5.524, 9.154, 5.14], [1.589, 7.24, 11.465], [8.316, 4.594, 7.58], [0.442, 9.991, 15.487], [4.426, 3.384, 8.462], [1.952, 4.733, 11.079], [7.256, 4.458, 8.778], [1.748, 2.335, 10.241], [0.412, 2.685, 6.48], [1.203, 8.597, 7.126], [1.874, 0.763, 8.104], [1.94, 2.366, 6.063], [7.44, 5.921, 9.469], [8.269, 6.206, 10.81], [10.326, 4.081, 5.915], [7.068, 9.426, 5.61], [8.041, 10.284, 8.209], [0.317, 2.795, 8.108], [5.789, 8.35, 9.698], [2.496, 8.61, 11.314], [9.375, 7.399, 7.16], [2.1, 6.208, 6.709], [9.219, 7.242, 5.542], [4.06, 9.236, 5.869], [2.875, 1.327, 6.914], [9.578, 9.695, 11.99], [3.12, 4.274, 8.134], [8.546, 5.795, 5.217], [7.629, 3.462, 11.642], [6.386, 9.796, 12.019], [1.636, 7.568, 5.936], [7.861, 7.708, 11.233], [5.764, 4.244, 8.109], [7.607, 3.413, 9.962], [2.812, 3.32, 10.985], [8.265, 1.59, 6.045], [4.404, 8.205, 8.894], [1.039, 5.98, 10.597], [4.193, 3.211, 10.084], [7.74, 9.991, 9.745], [0.289, 7.352, 5.01], [3.415, 0.221, 5.87], [9.925, 5.968, 10.821], [3.289, 8.751, 9.931], [9.588, 9.929, 7.874], [7.867, 5.155, 11.983], [2.959, 2.788, 12.464], [10.424, 0.969, 15.083], [7.849, 1.303, 7.624], [10.303, 8.498, 7.923], [2.657, 5.803, 8.183], [1.331, 6.124, 9.037], [7.112, 9.356, 7.242], [8.732, 4.411, 6.036], [4.313, 8.902, 7.42], [8.168, 8.371, 5.008], [0.905, 1.631, 9.078], [3.364, 8.672, 12.648], [10.435, 8.474, 9.578], [4.19, 2.051, 7.56], [7.878, 3.098, 5.544], [6.378, 2.067, 16.901], [9.168, 5.838, 18.22], [2.969, 7.475, 15.027], [7.717, 6.518, 20.382], [0.692, 4.635, 24.072], [2.867, 4.8, 16.91], [4.194, 4.635, 24.072], [0.693, 9.884, 24.072], [9.445, 2.226, 22.063], [4.112, 1.237, 20.4], [6.005, 6.201, 18.363], [7.694, 9.883, 24.072], [0.962, 10.294, 18.829], [4.231, 5.136, 18.399], [7.77, 10.275, 18.585], [4.195, 9.883, 24.072], [2.236, 7.545, 19.806], [5.944, 10.201, 22.252], [5.942, 2.228, 22.063], [9.445, 10.2, 22.252], [3.799, 3.806, 19.812], [0.724, 1.064, 20.488], [9.317, 7.16, 16.678], [2.443, 8.733, 23.643], [4.19, 7.443, 24.01], [0.481, 3.359, 19.379], [9.445, 3.484, 23.645], [5.742, 3.761, 17.993], [4.194, 6.068, 22.542], [7.696, 4.634, 24.073], [7.696, 7.442, 24.013], [4.195, 2.194, 24.019], [9.663, 7.195, 19.796], [2.444, 4.953, 22.254], [4.192, 6.477, 20.366], [3.341, 6.987, 18.144], [9.445, 4.948, 22.25], [5.944, 3.483, 23.646], [9.445, 8.733, 23.643], [9.684, 8.924, 15.474], [0.694, 7.442, 24.016], [4.196, 0.821, 22.547], [2.438, 7.479, 22.058], [0.782, 6.171, 20.434], [0.695, 2.193, 24.018], [7.44, 0.331, 16.73], [2.193, 2.531, 20.019], [4.31, 10.748, 18.622], [2.446, 2.231, 22.064], [2.873, 9.379, 19.252], [2.071, 6.613, 16.59], [2.444, 3.485, 23.647], [4.6, 1.188, 16.933], [5.869, 9.21, 19.045], [5.952, 7.433, 19.898], [5.945, 4.951, 22.254], [5.945, 7.476, 22.06], [9.252, 2.29, 19.863], [9.664, 0.738, 18.443], [6.53, 2.548, 15.016], [8.023, 0.723, 20.427], [7.695, 0.818, 22.545], [0.694, 6.07, 22.542], [0.478, 8.77, 20.086], [2.345, 1.344, 18.444], [7.694, 2.192, 24.014], [0.696, 0.821, 22.546], [0.813, 7.33, 18.053], [7.696, 6.068, 22.543], [9.447, 7.476, 22.06], [5.944, 8.734, 23.642], [2.445, 10.205, 22.255], [7.562, 4.721, 18.626], [8.368, 3.009, 17.837], [8.07, 6.521, 15.369], [0.585, 1.614, 12.674], [0.239, 3.171, 16.8], [7.965, 0.332, 14.111], [7.613, 3.551, 20.239], [8.655, 8.442, 18.388], [6.262, 4.946, 14.273], [0.311, 6.144, 15.691], [6.178, 1.233, 18.887], [5.688, 2.716, 20.103], [9.958, 7.366, 13.415], [4.824, 1.203, 13.118], [1.418, 9.439, 14.242], [1.481, 9.862, 11.229], [1.222, 9.863, 16.866]]}, "run_times": ["melt and quench of 2 cells with the learned potential PET-MAD, 64 runs (161 atoms): 2,143 to 4,355 s each on 4 vCPUs (AMD EPYC, Intel Xeon).", "r²SCAN relaxation, 127 runs (161 atoms): 105 to 1,159 s each on 16 vCPUs (AMD EPYC, Intel Xeon).", "HSE06 single point, 4 runs (161 atoms): 403 to 1,160 s each on 16 vCPUs (AMD EPYC, Intel Xeon)."]}